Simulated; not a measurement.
{"formula": "Sr2Ge3O8", "space_group": "C2/m", "property": "point defect", "of": {"defect": "C on O's site", "site": ["O", "4i", 0.0936, 0, 0.3969]}, "method": {"name": "HSE06 supercell at one k-point, with the atoms held where r²SCAN left them after a search in PBEsol, and corrected for its size", "program": "VASP 6.6.1, with our DFT code for the band gap and the permittivities, and pydefect 0.10.1 for the correction"}, "notes": ["The remaining notes are on the crystal's structure and ground state.", "The gap in r²SCAN is typically 20 to 30% too narrow, by our tests."], "caution": "Some of these results are doubtful; see the notes after them.", "values": {"host_band_gap_eV": 4.67, "stable_charges": null, "transition_levels": [{"charges": "+4/+2", "above_valence_band_eV": 2.77, "below_conduction_band_eV": 1.89}, {"charges": "+2/+1", "above_valence_band_eV": 2.77, "below_conduction_band_eV": 1.89}, {"charges": "+1/-1", "above_valence_band_eV": null, "below_conduction_band_eV": null}, {"charges": "-1/-2", "above_valence_band_eV": 3.82, "below_conduction_band_eV": 0.84}]}, "structure": {"cell": {"a": 11.768, "b": 5.973, "c": 4.969, "beta": 109.83}, "sites": [["Sr", "4i", 0.2778, 0, 0.8312], ["Ge", "2a", 0, 0, 0], ["Ge", "4h", 0, 0.2639, 0.5], ["O", "4i", 0.0936, 0, 0.3969], ["O", "4i", 0.3983, 0, 0.5256], ["O", "8j", 0.0904, 0.218, 0.8828]], "relaxed_in": "r²SCAN", "starting_structure": "a calculated one from the Alexandria database"}, "ground_state": {"method": "r²SCAN", "program": "our DFT code", "energy_above_hull_meV_per_atom": 51, "magnetic_order": "none"}, "notes_on_the_results": {"notes": ["Charges from +4 to −2 were calculated, in a supercell of 78 atoms whose images lie 9.9 Å apart. There, at one mean-value k-point, away from Γ, VASP relaxed 26 defect structures with PBEsol, and then, with r²SCAN, the best at each charge that the defect held. A relaxation stops, often at its first step in the second functional, once it is predicted to gain under 4 meV more in the first or 8 meV in the second, and that gain is counted. One that runs out of steps may have up to 50 meV left. The size correction (after Kumagai and Oba) uses a static permittivity of 8.1 to 15.4 by axis. Of three sites it is on the one that is lowest at a charge of −2, by 0.67 and 0.76 eV in PBEsol. Its other charges were started only there, and on another site its levels may differ.", "VASP then ran HSE06 on seven of the defect's structures and on the perfect cell, with the atoms held. Those are the states that were stable in r²SCAN or might become so, and the hybrid hasn't tested any other charge. The valence-band top is the perfect cell's highest level, moved by r²SCAN's step from its k-point to the true top, and the gap of 4.7 eV is HSE06's by our DFT code.", "The study in r²SCAN has these doubts. The closed shell at a charge of 0 came out unstable beside a stable open one, from whose structure it wasn't started. So a lower form or spin of it may have been missed, and its energy and levels aren't settled. That charge may be the lowest in mid-gap, so the energy there isn't settled. The hybrid ran only on its structures, so a level beside a charge of 0 isn't settled here either.", "As the Fermi level rises through the gap, the defect's charge seems to go from +4 to +2, then +1, then −1, then −2. (+4/+2) lies 2.77 eV above the valence-band top and 1.89 eV below the conduction-band bottom. It takes more than one electron at once (negative U), and there the charge +3 lies 0.34 eV higher. (+2/+1) lies 2.77 eV above the valence-band top and 1.89 eV below the conduction-band bottom. (+1/−1) isn't settled, and came out 2.87 eV above the valence-band top and 1.79 eV below the conduction-band bottom. It takes more than one electron at once (negative U), and there the charge 0 lies 0.69 eV higher. (−1/−2) lies 3.82 eV above the valence-band top and 0.84 eV below the conduction-band bottom.", "Counting from the valence-band top, the study from r²SCAN's energies, in the same gap, has (+4/+2) at 2.65 eV; (+2/+1) at 2.70 eV; (+1/−1) at 2.72 eV; (−1/−2) at 3.90 eV. Not all of that study's levels are settled.", "At a charge of −2, it has 3 Ge at 1.90 to 2.00 Å and 1 Sr at 2.50 Å, where O had 3 Ge at 1.91 to 2.08 Å and 1 Sr at 2.49 Å. At a charge of −1, with one unpaired electron and 64% of the atoms' spin on one C, it has 3 Ge at 1.91 to 2.01 Å and 1 Sr at 2.56 Å, where O had 3 Ge at 1.91 to 2.08 Å and 1 Sr at 2.49 Å. At a charge of +1, with one unpaired electron and 75% of the atoms' spin on one C and one O, it has 1 O at 1.29 Å and 2 Ge at 1.89 to 1.93 Å, where O had 3 Ge at 1.91 to 2.08 Å and 1 Sr at 2.49 Å (of which 1 Sr is now 4.28 Å away and 1 Ge is now 3.47 Å away), and lies 2.0 Å off the site. At a charge of +2, it has 1 O at 1.23 Å and 2 Ge at 1.94 Å, where O had 3 Ge at 1.91 to 2.08 Å and 1 Sr at 2.49 Å (of which 1 Sr is now 4.19 Å away and 1 Ge is now 3.25 Å away), and lies 1.9 Å off the site. At a charge of +4, it has 2 O at 1.24 to 1.29 Å and 1 Ge at 1.91 Å, where O had 3 Ge at 1.91 to 2.08 Å and 1 Sr at 2.49 Å (of which 1 Sr is now 3.33 Å away and 2 Ge are now 2.63 to 3.34 Å away), and lies 1.3 Å off the site, and one O atom has moved 1.9 Å towards the defect's site.", "No charge more positive than +4 was calculated, though it may reach one, so a level may be missing. At a charge of +1 it has moved so far that it is really an interstitial beside a vacancy. Only the nearest neighbours are listed, so longer bonds may be left out.", "HSE06 often makes so wide a gap too narrow, by a few tenths of an eV or, in the widest, by over 2 eV, so levels may lie further from one edge or both than is given, and one just inside the true gap may be missed."], "on_the_method": {"known_error": "Only two deep acceptors' levels were checked, which were 0.06 and 0.13 eV deeper than measured."}}, "run_times": {"this_property": ["Our DFT code, r²SCAN single point (13 atoms, 60 k-points): 10 s on 4 vCPUs (Intel Xeon).", "Our DFT code, HSE06 single point with band energies (13 atoms, 32 k-points, bands at 2 k-points): 39 s on 16 vCPUs (Intel Xeon).", "Our DFT code, r²SCAN single point with band energies (13 atoms, 135 k-points, bands at 4 k-points): 15 s on 4 vCPUs (Intel Xeon).", "Our DFT code, r²SCAN DFPT Γ-point phonons, permittivity and Born charges with their ground state (13 atoms, 60 k-points, further k-points of its own for the field's response): 25 s on 16 vCPUs (AMD EPYC).", "pydefect, finite-size charge corrections, 35 runs: 2 to 4 s each on 4 vCPUs, summing to 84 s.", "Its runs, timed or not, include those on the perfect crystal, and the semilocal search for the defect's structures."]}}